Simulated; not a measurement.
{"formula": "Ba6Ga5O", "space_group": "R-3c", "property": "surface energy and work function", "of": {"face": "(1 0 -1 4)", "terminations": ["Ba, with 2 Ga at 0.22 Å beneath it as cut", "Ba, with Ba at 1.41 Å beneath it as cut"]}, "method": {"name": "r²SCAN on a slab", "program": "dft", "known_error": "In our r²SCAN tests on four faces of Fe and Ni, work functions were 0.25 to 1.0 eV too low, and Fe's mean surface energy matched measurement; other magnets' are untested."}, "notes": ["The slab was started in the crystal's magnetic order, and no other was tried at the face.", "The surface stress is rough: in our test on one face of a metal, it went from 0.8 to 1.9 N/m with the mesh and the thickness.", "The cut breaks 7.6 Ba–Ga (3.43 to 3.52 Å) and 1.5 Ba–O (2.76 Å) bonds per nm², for the two new faces together.", "The slab's two sides differ, so its energy and stress are their means, and any pair of numbers is in the order of the terminations.", "The slab is bare and stoichiometric. A learned potential (PET-OMat) chose its cut and starting positions, from which r²SCAN relaxed it, with its middle held. A reconstruction may have been missed, and no other thickness was tried."], "caution": "The crystal's structure or ground state is in some doubt; see the notes after the results.", "structure": {"cell": {"a": 7.883, "c": 41.599}, "sites": [["Ba", "36f", 0.0068, 0.4371, 0.2035], ["Ga", "12c", 0, 0, 0.1969], ["Ga", "18e", 0.7999, 0, 0.25], ["O", "6b", 0, 0, 0]], "relaxed_in": "r²SCAN", "starting_structure": "a guess, made by putting other elements into another crystal's structure, and relaxing or resizing it with learned potentials", "slab": {"atoms": 48, "thickness_A": 11.4, "surface_cell": {"a": 7.88, "b": 16.59, "gamma": 90.0}}}, "values": {"mean_surface_energy_J_per_m2": 0.52, "work_function_eV": [2.15, 2.13], "mean_tensile_surface_stress_averaged_over_directions_N_per_m": 0.5, "outer_atoms_move_out_from_slab_middle_A": [{"Ba": 0.07}, {"Ba": -0.09}]}, "ground_state": {"method": "r²SCAN", "program": "dft", "energy_above_hull_meV_per_atom": 0, "magnetic_order": "ferromagnetic", "kind_of_order_is_decided_in_this_method": false}, "notes_on_the_results": {"notes": ["Another cut of this face gives 0.54 J/m², as the mean of its two sides.", "Another cut of this face gives 0.55 J/m².", "The remaining notes are on the crystal's structure and ground state.", "The magnetic order is undecided, since the lowest states are too close to rank with confidence. DFT often gives a metal weak moments that the real one lacks, so this one's may not be real."]}, "run_times": {"this_property": ["The learned potential PET-OMat, first guess at the structure, which DFT may not use (24 atoms): 9 s on 4 vCPUs (AMD EPYC).", "The learned potential PET-OMat, screening and relaxations of candidate slabs, 4 runs: from 59 s (at most 96 atoms, 1 face) to 5.7 min (at most 96 atoms, 12 faces) on 16 vCPUs, summing to 12 min.", "r²SCAN relaxation in a fixed cell, 6 runs (spin-polarised, cell with vacuum): from 84 s (24 atoms, 25 k-points, 4 steps) to 9.1 min (48 atoms, 15 k-points, 7 steps) on 16 vCPUs (AMD EPYC), summing to 35 min.", "r²SCAN relaxation in a fixed cell (96 atoms, 9 k-points, spin-polarised, cell with vacuum, 10 steps): 19 min on 32 vCPUs (AMD EPYC).", "r²SCAN single point, 12 runs (spin-polarised): from 83 s (24 atoms, 49 k-points, cell with vacuum) to 20 min (96 atoms, 16 k-points, cell with vacuum) on 16 vCPUs (AMD EPYC), summing to 84 min.", "Together these used 45 vCPU-hours.", "These runs were for 7 cuts of its faces together."]}}